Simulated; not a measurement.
{"property": "core-level binding energies and their shifts (XPS)", "surface": "bare Al(111)", "species": "Sn(NMe2)4 (tetrakis(dimethylamido)tin), after a reaction on the surface. It is split into C6H18N3Sn (bonded to the surface's Al) and C2H6N (bonded to the surface's Al). Within the adsorbate 1 Sn–N bond opened.", "structure_from": "r²SCAN+rVV10 in our DFT code relaxed it, after a search with a learned potential. That search was for the whole adsorbate and met this product on the way, so other products may lie lower, and the barrier to it wasn't calculated. In that functional it lies at -3.31 eV from the clean slab and the free adsorbate.", "series": ["Core levels of the products of the adsorption of the compounds M(NMe2)4 on bare Al(111), changing the central atom M", "Core levels of the products of the adsorption of Sn(NMe2)4 on the close-packed faces of bare metals, changing the metal"], "slab": "The slab was cut from the bulk crystal, with 4 atomic layers. The lowest 2 are held at the bulk's places. Here its cell has 64 Al, Sn, 8 C, 4 N and 24 H in all, on 1.10 nm², which makes 0.91 of the added species per nm².", "definition": "A binding energy is the energy that takes one electron out of that atom's core shell, with the other electrons relaxed and the nuclei held, as in the main line of an X-ray photoelectron spectrum (XPS). It counts from the Fermi level. For a shift from a gas, the clean face's work function is added. A shift is this line less the other, so that a positive one is a higher binding energy. Its initial-state part is the change in the depth of the shell's Kohn–Sham level without a hole, and its final-state part is the rest, which is negative where the hole is better screened. Satellites, multiplets and vibrations are left out.", "method": "Plane-wave PAW DFT in VASP 6.6.1, in r²SCAN, RPBE and PBEsol, all on that one structure, with a cutoff of 450 eV, real-space projectors, Gaussian smearing of 0.15 eV, a Γ-centred 3×3 mesh, and the Coulomb kernel cut off across the vacuum. The PAW files are Al_GW, Sn_d, C, N_GW and H. Each energy is the difference of two self-consistent total energies, with and without the hole (ΔSCF). The hole is spherical and has no spin, and the rest of the core is frozen. The runs have no spin. The electron goes to the Fermi level. Our own classical correction, for a charge and its mirror image with the calculated dipole, takes out the repulsion of the hole's periodic images. Charges are Bader's, from critic2, and count the hole's own. They're only a rough guide to a shift, since a hole makes its atom's basin swell, and the border between two atoms of one element moves easily. So a species' gain of Bader electrons overstates what the hole draws from the slab, most of all where its atom is bonded to the surface. A bond here is a distance within about 0.4 Å of the sum of two covalent radii.", "scale": "The calculation gives only differences, so each functional is made to match one measured line of each element, which no shift depends on: Sn 3d5/2 at 484.9 eV from the Fermi level in white tin (as given by the X-Ray Data Booklet); N 1s at 405.52 eV in NH3 gas (as given by Jana and Herbert, 2023); C 1s at 290.84 eV in CH4 gas (as given by Wang and Chong, 2025); Al 2p3/2 at 72.7 eV from the Fermi level in aluminium (as given by Preobrajenski et al., 2021).", "known_errors": "Our lab check was on faces of metals, clean and with atoms or small molecules. r²SCAN missed 19 measured shifts of the substrate's own top atoms by 0.07 eV on average, or 20% of their mean size (RPBE by 0.06 eV and PBEsol by 0.06 eV), and by 0.1 at most, and had the right sign in 15 of the 15 of 0.2 eV or more. It missed 34 binding energies by 0.20 eV on average, or 0.05% (RPBE by 0.26 eV and PBEsol by 0.27 eV), and by 0.7 at most. In a change of those from one species or surface to another it missed by 0.29 eV, or 23% of the changes' mean size. That met our own marks. It had no case like this one, with such a species on this sort of substrate, so these values' errors may be larger. The scale of Sn is set in a metallic crystal, and carries over to other materials less well. On such scales r²SCAN's binding energies of gases were off from measurements by -0.1 to +0.1 eV for Sn, -1.2 to -0.3 eV for Ti, -1.1 to -0.3 eV for Cr, +0.3 to +0.4 eV for Fe and +0.2 to +0.9 eV for Co (at most 0.3%), and no other element was tested. A distance between such a line and another element's has that error too, and shifts between like compounds should be surer. On the molecules by which we chose the PAW files, r²SCAN's shifts differed on average from those of all-electron PySCF, whose whole core relaxes, by 0.03 eV for Sn (1%; 5 molecules; 0.17 eV in the final-state part alone), 0.04 eV for N (1%; 8 molecules; 0.02 eV in the final-state part alone), 0.05 eV for C (1%; 10 molecules; 0.03 eV in the final-state part alone) and 0.15 eV for Al (6%; 6 molecules; 0.09 eV in the final-state part alone). In tests on Al, Cu or Ru, a line moved by 0.02 eV on average and 0.07 at most with the holes twice as far apart, at the same coverage (6 holes, in PBEsol); by 0.01 eV on average and 0.02 at most with a finer k-mesh (6 holes, in PBEsol); by 0.04 eV on average and 0.14 at most with a cutoff of 600 eV and exact projectors (6 holes, in r²SCAN). At the top of a tall species the holes' distance moved one by 0.11 eV. No thicker slab of a metal was tested. No shift of a surface species from a free molecule was checked against measurements, and such a one also has the error of the face's vacuum level. The lines are for this coverage, and include the field of the species in the other cells. In three PBEsol tests outside metals, a quarter of the coverage moved a line by 0.14 to 0.37 eV, or 14 to 27% of the species' change to the vacuum level. A line also depends on its structure: bonds 0.02 Å shorter moved one molecule's Hf 4f by 0.22 eV.", "substrate": {"about": "Its own lines are of a hole in a supercell of 64 atoms of the bulk crystal, at the slab's calculated lattice. The scales' crystals have lattices of their own, so even a pure metal's line can differ a little from the one that sets its scale.", "binding_energy_eV": {"Al 2p3/2": {"r²SCAN": 72.65, "RPBE": 72.64, "PBEsol": 72.64}}, "clean_face's_work_function_eV": {"r²SCAN": 4.07, "RPBE": 3.97, "PBEsol": 4.1}, "work_function_with_the_species_in_r²SCAN_eV": 3.52}, "lines": [{"line": "Sn 3d5/2", "atom": "Sn1", "which_is": "Sn in C6H18N3Sn, bonded to 3 N, and to 2 Al of the surface", "atoms_like_it_with_itself": 1, "bond_lengths_ang": {"N": [2.06, 2.46, 2.48], "surface Al": [2.74, 2.77]}, "height_over_the_clean_face's_outermost_heavy_atom_ang": 2.4, "binding_energy_eV": {"r²SCAN": 485.0, "RPBE": 484.97, "PBEsol": 484.95}, "shifts": [{"from": "free Sn(NMe2)4's Sn bonded to 4 N", "eV": {"r²SCAN": -2.4, "RPBE": -2.38, "PBEsol": -2.28}, "initial-state_part_in_r²SCAN_eV": 0.45, "final-state_part_in_r²SCAN_eV": -2.85}], "in_r²SCAN": {"bader_charge_without_and_with_the_hole_e": [0.43, 0.36], "species'_gain_of_bader_electrons_with_the_hole": 0.99, "correction_for_the_hole's_images_already_included_eV": 0.0}}, {"line": "N 1s", "atom": "N2", "which_is": "N in C6H18N3Sn, bonded to 2 C and Sn, and to Al of the surface", "atoms_like_it_with_itself": 2, "bond_lengths_ang": {"C": [1.46, 1.46], "Sn": [2.48], "surface Al": [1.94]}, "height_over_the_clean_face's_outermost_heavy_atom_ang": 2.4, "binding_energy_eV": {"r²SCAN": 398.07, "RPBE": 398.1, "PBEsol": 398.26}, "shifts": [{"from": "free Sn(NMe2)4's N bonded to 2 C and Sn", "eV": {"r²SCAN": -1.24, "RPBE": -1.26, "PBEsol": -1.19}, "initial-state_part_in_r²SCAN_eV": 0.91, "final-state_part_in_r²SCAN_eV": -2.15}], "in_r²SCAN": {"bader_charge_without_and_with_the_hole_e": [-1.44, -1.3], "species'_gain_of_bader_electrons_with_the_hole": 0.58, "correction_for_the_hole's_images_already_included_eV": -0.01}}, {"line": "C 1s", "atom": "C3", "which_is": "C in C6H18N3Sn, bonded to 3 H and N", "atoms_like_it_with_itself": 6, "bond_lengths_ang": {"H": [1.09, 1.1, 1.1], "N": [1.46]}, "height_over_the_clean_face's_outermost_heavy_atom_ang": 3.1, "binding_energy_eV": {"r²SCAN": 285.43, "RPBE": 285.42, "PBEsol": 285.4}, "shifts": [{"from": "free Sn(NMe2)4's C bonded to 3 H and N", "eV": {"r²SCAN": -1.46, "RPBE": -1.5, "PBEsol": -1.44}, "initial-state_part_in_r²SCAN_eV": 0.62, "final-state_part_in_r²SCAN_eV": -2.08}], "in_r²SCAN": {"bader_charge_without_and_with_the_hole_e": [0.3, -0.8], "species'_gain_of_bader_electrons_with_the_hole": 0.58, "range_of_the_like_atoms'_initial-state_shifts_from_this_one_eV": [-0.18, 0.11], "correction_for_the_hole's_images_already_included_eV": -0.03}}, {"line": "N 1s", "atom": "N4", "which_is": "N in C2H6N, bonded to 2 C, and to Al of the surface", "atoms_like_it_with_itself": 1, "bond_lengths_ang": {"C": [1.45, 1.45], "surface Al": [1.84]}, "height_over_the_clean_face's_outermost_heavy_atom_ang": 2.5, "binding_energy_eV": {"r²SCAN": 397.52, "RPBE": 397.55, "PBEsol": 397.72}, "shifts": [{"from": "free Sn(NMe2)4's N bonded to 2 C and Sn", "eV": {"r²SCAN": -1.79, "RPBE": -1.8, "PBEsol": -1.73}, "initial-state_part_in_r²SCAN_eV": 0.14, "final-state_part_in_r²SCAN_eV": -1.93}], "in_r²SCAN": {"bader_charge_without_and_with_the_hole_e": [-1.48, -1.31], "species'_gain_of_bader_electrons_with_the_hole": 0.49, "correction_for_the_hole's_images_already_included_eV": -0.02}}, {"line": "N 1s", "atom": "N5", "which_is": "N in C6H18N3Sn, bonded to 2 C and Sn", "atoms_like_it_with_itself": 1, "bond_lengths_ang": {"C": [1.44, 1.44], "Sn": [2.06]}, "height_over_the_clean_face's_outermost_heavy_atom_ang": 4.4, "doubt": "With a hole in every cell the work function is under 2 eV, so the species probably draws too many electrons. In one such test, putting the holes twice as far apart cut those by 30%, and the line by 0.11 eV. The hole draws much of an electron from the slab, although it lies over 4 Å above the surface. That state may be weak in a spectrum, whose main line would then lie higher.", "binding_energy_eV": {"r²SCAN": 397.72, "RPBE": 397.74, "PBEsol": 397.92}, "shifts": [{"from": "free Sn(NMe2)4's N bonded to 2 C and Sn", "eV": {"r²SCAN": -1.59, "RPBE": -1.61, "PBEsol": -1.53}, "initial-state_part_in_r²SCAN_eV": 0.31, "final-state_part_in_r²SCAN_eV": -1.9}], "in_r²SCAN": {"bader_charge_without_and_with_the_hole_e": [-1.28, -1.18], "species'_gain_of_bader_electrons_with_the_hole": 0.72, "correction_for_the_hole's_images_already_included_eV": -0.1}}, {"line": "C 1s", "atom": "C6", "which_is": "C in C2H6N, bonded to 3 H and N", "atoms_like_it_with_itself": 2, "bond_lengths_ang": {"H": [1.09, 1.1, 1.1], "N": [1.45]}, "height_over_the_clean_face's_outermost_heavy_atom_ang": 3.3, "binding_energy_eV": {"r²SCAN": 285.44, "RPBE": 285.43, "PBEsol": 285.42}, "shifts": [{"from": "free Sn(NMe2)4's C bonded to 3 H and N", "eV": {"r²SCAN": -1.46, "RPBE": -1.49, "PBEsol": -1.42}, "initial-state_part_in_r²SCAN_eV": 0.45, "final-state_part_in_r²SCAN_eV": -1.91}], "in_r²SCAN": {"bader_charge_without_and_with_the_hole_e": [0.44, -0.76], "species'_gain_of_bader_electrons_with_the_hole": 0.52, "correction_for_the_hole's_images_already_included_eV": -0.04}}, {"line": "Al 2p3/2", "atom": "Al7", "which_is": "surface Al bonded to 6 Al, and to N of the species", "atoms_like_it_with_itself": 3, "bond_lengths_ang": {"Al": [2.8, 2.8, 2.87, 2.89, 2.99, 2.99], "species N": [1.93]}, "height_over_the_clean_face's_outermost_heavy_atom_ang": 0.4, "binding_energy_eV": {"r²SCAN": 72.83, "RPBE": 72.86, "PBEsol": 72.85}, "shifts": [{"from": "the substrate's own line", "eV": {"r²SCAN": 0.18, "RPBE": 0.22, "PBEsol": 0.21}, "initial-state_part_in_r²SCAN_eV": 0.09, "final-state_part_in_r²SCAN_eV": 0.09}], "in_r²SCAN": {"bader_charge_without_and_with_the_hole_e": [0.81, -0.36], "range_of_the_like_atoms'_initial-state_shifts_from_this_one_eV": [-0.18, 0.01], "correction_for_the_hole's_images_already_included_eV": 0.0}}, {"line": "Al 2p3/2", "atom": "Al8", "which_is": "surface Al bonded to 8 Al, and to Sn of the species", "atoms_like_it_with_itself": 2, "bond_lengths_ang": {"Al": "2.77 to 2.99", "species Sn": [2.77]}, "height_over_the_clean_face's_outermost_heavy_atom_ang": 0.1, "binding_energy_eV": {"r²SCAN": 72.51, "RPBE": 72.56, "PBEsol": 72.59}, "shifts": [{"from": "the substrate's own line", "eV": {"r²SCAN": -0.14, "RPBE": -0.08, "PBEsol": -0.05}, "initial-state_part_in_r²SCAN_eV": -0.1, "final-state_part_in_r²SCAN_eV": -0.04}], "in_r²SCAN": {"bader_charge_without_and_with_the_hole_e": [0.18, -1.35], "range_of_the_like_atoms'_initial-state_shifts_from_this_one_eV": [0.0, 0.1], "correction_for_the_hole's_images_already_included_eV": 0.0}}], "agreement_of_the_functionals": {"shifts_whose_sign_they_agree_on": 7, "shifts_whose_sign_they_disagree_on": 0, "other_shifts_within_0.1_eV_of_zero_in_one_or_more": 1, "their_mean_span": "0.07 eV, or 6% of the shifts' mean size"}, "clean_face's_top_atoms'_binding_energies_in_r²SCAN_eV": ["Al bonded to 9 Al, 0.0 Å deep: 72.58", "Al bonded to 12 Al, 2.3 Å deep: 72.63"], "structure": {"about": "In Å, with z along the outward normal. The atoms with lines are numbered, and the rest of the species and the slab's nearest atoms follow.", "cell_ang": [[11.281, 0.0, 0.0], [-5.641, 9.77, 0.0], [0.0, 0.0, 24.0]], "atoms": ["Sn1 0.00 0.00 0.00", "N2 -2.15 1.23 -0.05", "C3 1.90 -2.54 0.65", "N4 -2.21 -3.98 0.11", "N5 -0.07 -0.36 2.03", "C6 -3.41 -3.67 0.85", "Al7 2.19 -1.31 -1.98", "Al8 -0.78 -1.36 -2.28", "C 0.15 0.68 3.00", "C -0.82 -1.48 2.54", "H 0.75 0.30 3.84", "H -0.79 1.07 3.44", "H 0.69 1.52 2.57", "H -1.04 -2.19 1.74", "H -1.78 -1.18 2.99", "H -0.25 -2.01 3.32", "C -1.39 -4.91 0.85", "H -1.12 -4.50 1.84", "H -0.46 -5.12 0.32", "H -1.90 -5.87 1.03", "H -4.04 -4.56 1.03", "H -3.17 -3.24 1.83", "H -4.03 -2.94 0.31", "C 3.09 -0.49 0.69", "N 2.10 -1.28 -0.06", "H 4.07 -0.98 0.70", "H 3.21 0.50 0.24", "H 2.75 -0.36 1.72", "H 2.80 -3.18 0.61", "H 1.07 -3.10 0.21", "H 1.66 -2.34 1.70", "C -3.13 0.43 0.68", "C -1.98 2.51 0.65", "H -2.85 0.36 1.74", "H -3.18 -0.59 0.28", "H -4.14 0.86 0.63", "H -1.75 2.34 1.70", "H -2.90 3.12 0.60", "H -1.17 3.08 0.21", "Al -2.11 -3.76 -1.72", "Al -2.22 1.24 -1.99", "Al 0.78 1.31 -2.27", "Al -3.54 -1.30 -2.46", "Al 0.68 -3.73 -2.47", "Al 4.91 -6.13 -2.49", "Al 3.53 -3.72 -2.47", "Al 4.95 -1.28 -2.46", "Al 3.55 1.17 -2.47", "Al -0.73 -2.88 -4.69", "Al 0.73 -0.46 -4.52", "Al -2.09 -0.42 -4.65", "Al -0.71 -6.15 -2.45", "Al 0.72 6.05 -2.48", "Al 2.10 -2.86 -4.71", "Al 3.50 -0.47 -4.71", "Al 2.10 -6.12 -2.46", "Al 6.32 1.17 -2.45", "Al 2.13 3.66 -2.44"]}, "run_times": ["the ground state of a slab in VASP, in PBEsol and then RPBE and then r²SCAN (101 atoms): 933 s on 16 vCPUs (Intel Xeon).", "a core hole of a slab in VASP, in PBEsol and then RPBE and then r²SCAN, 8 runs (101 atoms): 567 to 1,064 s each on 16 vCPUs (AMD EPYC, Intel Xeon)."]}